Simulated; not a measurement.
{"fragment": "Ni(Me-amd)", "formula": "NiC4H9N2", "covered_by": "Ni*, 18 in the cell, or 15.6 a nm²", "abbreviations": {"Me-amd": "N,N'-dimethylacetamidinate, C4H9N2"}, "face": "NiSi₂(111)", "about": "Part of a network of reactions for the thermal atomic layer deposition of NiSi2 on itself. The slab was cut from the crystal at rev-vdW-DF2's lattice (a = 5.437 Å), and is 10.9 Å thick, with its lowest 50% of atoms held and Si outermost. In rev-vdW-DF2 it had the lowest surface energy of 18 endings of 9 low-index faces that aren't polar, each in its smallest cell, at chemical potentials midway between those of the film's equilibria with its two neighbouring solids. In rev-vdW-DF2's tests of this slab with Cl, CO and an adatom, a finer k-mesh than the energies' moved an energy of adsorption by up to 0.02 eV (2.5%), a wider cell (where the site was the same) by 0.009 eV (1.1%), and more held layers by 0.01 eV (1.2%), where the percentages are of those energies' mean size.", "method": "Plane-wave PAW DFT in our DFT code. rev-vdW-DF2 made the structures and vibrations, from starts that learned potentials proposed, and r²SCAN+rVV10, optB88-vdW and RPBE are single points on those structures. optB88-vdW is close kin to rev-vdW-DF2, so their agreement shows little. RPBE has no dispersion, so it binds large fragments too weakly, to the slab and to each other. A star marks what is adsorbed. Energies are electronic, with no zero-point energy unless they say so. PET-MAD ran with D3 dispersion. The slab is Ni36Si72, with its lowest 54 atoms held, in a cell of 1.15 nm² by 30 Å, with a dipole correction. Its k-mesh is 2×2 shifted for structures and 3×3 shifted for energies, which are extrapolated from a Gaussian smearing of 0.2 eV. Each energy had a search for lower electronic states. rev-vdW-DF2's also tested for a magnet, and the other methods have spin only where it found one. But r²SCAN+rVV10, which favours magnets, was tried with spin on this layer in any case. In a bond or a structure the slab's atoms are marked (s) and the layer's (l), and z is from the slab's highest atom under the layer alone. Atoms count as bonded within 1.22 times the sum of their covalent radii plus 0.1 Å, and hollows of different stacking aren't told apart. Wavenumbers are with the slab held still, so by the reduced mass the stretch of a bond to one of its atoms is too low, by up to about half where that atom is much the lighter. The layer is held still too, so the stretch of a heavy atom's bond to one of its light atoms can be several times too low. The layer serves as the surface. Its atoms stay near their places in the lowest arrangement found in which all touch the slab, and none of the slab's moves by over about 1.8 Å. Each energy is taken against that layer alone. Whatever the equation names is added to the whole layer. Whether such a layer would form, or last at a process's temperature, isn't tested here.", "the_layer_alone_in_rev-vdW-DF2": {"copies_by_their_bonds": {"Ni to 3 Ni and 4 Si": 9, "Ni to 1 Ni and 3 Si": 9}, "contacts_of_bonding_length_between_copies": {"Ni–Ni": 27}, "it_rebuilds_the_face": "It moves atoms of the slab by up to about 1.4 Å."}, "known_errors": ["Against 9 binding energies of H, O and small molecules on Ru, Rh and Ir, derived from measurements, the mean absolute error was 0.33 eV (29% of the mean size) in rev-vdW-DF2, 0.49 (43%) in r²SCAN+rVV10, 0.33 (29%) in optB88-vdW and 0.29 (25%) in RPBE. In rev-vdW-DF2, all of them were too strong. RPBE's error is mostly that of NH₃ and two alkanes, which it binds too weakly or not at all. In rev-vdW-DF2, 7 differences between them of over 0.2 eV (0.61 on average) were 25% off, and 100% had the right sign. So rev-vdW-DF2 missed our pass mark (0.2 eV and 25%, with differences under 50% off and 85% right in sign). Trends between faces are barely tested. No measured case had a halogen, a precursor or a large ligand, or was on Mo or a compound.", "In all 26 whole reactions that were checked against tabulated enthalpies (of metal halides, carbonyls and RuO₄), all four methods put the way from the gaseous precursor to the film too far uphill, by a mean 1.6 to 1.9 eV a molecule (47% to 57% of the mean size). Their spread doesn't show this error, and how it's shared among the steps is unknown.", "That check is of clean faces. Among spectators only two values were checked, water's binding among O on Ru and CO's barrier to burning among O on Rh (with 0.44 of a layer, against the measured 0.5), and the mean absolute error was 0.18 eV (20% of the mean size) in rev-vdW-DF2, 0.33 (37%) in r²SCAN+rVV10, 0.18 (21%) in optB88-vdW and 0.27 (30%) in RPBE. These are too few for a pass.", "A lower arrangement may exist. A fragment that is no step's reactant has seldom had such a start.", "Of 161 random states and tops on covered faces, a search twice as long from another seed found one lower by over 0.1 eV for 29 (18%), by 1.12 eV at most, and only a higher one for 25. It found one for 1 of the 2 that had none.", "In 14 random cases with no spin in the narrower cells, VASP's r²SCAN+rVV10 gave the saddles' heights over their two ends within 0.008 eV of this program's on average (1.0% of their mean size), and 0.04 eV at worst."], "search": "The learned potential PET-MAD relaxed 112 starts, and then 96 changes to the lowest. Another learned potential relaxed the lowest again, with more starts. DFT relaxed 5 of the proposed structures.", "reaction": "Ni(solid) + 4 CH4(g) + 2 NH3(g) → Ni(Me-amd)* + 6.5 H2(g)", "its_energy_eV": {"covered": {"rev-vdW-DF2": 3.45, "r²SCAN+rVV10": 3.87, "optB88-vdW": 3.32, "RPBE": 5.21, "range": "1.89 eV, 48% of their mean size (0.55 eV without RPBE)", "signs": "agree"}, "clean": {"rev-vdW-DF2": 2.36, "r²SCAN+rVV10": 2.81, "optB88-vdW": 2.25, "RPBE": 4.01}}, "rise_from_the_clean_face_eV": {"rev-vdW-DF2": 1.09, "r²SCAN+rVV10": 1.06, "optB88-vdW": 1.08, "RPBE": 1.2, "range": "0.14 eV, 13% of their mean size (0.03 eV without RPBE)", "signs": "agree"}, "in_rev-vdW-DF2": {"bonded": "Ni to 4 Ni and 2 Si; N to 1 Ni", "bonded_on_the_clean_face": "Ni to 3 Ni and 4 Si; N to 1 Si", "bonds_to_the_slab_Å": {"Ni1–Ni(l)": [2.33, 2.4, 2.45, 2.52], "Ni1–Si(s)": [2.58, 2.6], "N12–Ni(l)": [1.95]}, "own_bonds_Å": {"Ni1–N6": 1.84, "C2–N6": 1.46, "N6–C7": 1.34, "C7–C8": 1.51, "C7–N12": 1.33, "N12–C13": 1.46}, "bader_charge_e": -0.16, "bader_charges_e": {"Ni1": 0.23, "C2": 0.34, "N6": -1.09, "C7": 1.02, "C8": 0.01, "N12": -1.09, "C13": 0.33}, "work_function_eV": {"the_layer_alone": 4.96, "with_it": 4.0}, "wavenumbers_cm-1": "39 60 73 92 117 127 159 178 192 201 233 237 300 315 393 435 529 553 641 818 964 1004 1027 1067 1075 1103 1134 1149 1347 1357 1373 1394 1408 1422 1426 1445 1447 1464 1479 2773 2896 2915 2950 2952 2985 3024 3029 3057", "structure_Å": "Ni1 0.00 0.00 1.66; C2 -1.03 -0.82 4.19; H3 -1.71 -0.03 3.84; H4 -1.59 -1.77 4.21; H5 -0.72 -0.56 5.22; N6 0.11 -0.88 3.27; C7 1.15 -1.68 3.54; C8 1.15 -2.49 4.82; H9 0.13 -2.75 5.11; H10 1.72 -3.41 4.71; H11 1.60 -1.92 5.66; N12 2.16 -1.77 2.67; C13 3.38 -2.44 3.08; H14 3.53 -2.43 4.17; H15 3.42 -3.49 2.72; H16 4.24 -1.92 2.63; Si(s) -1.82 0.98 0.11; Si(s) 1.98 0.96 0.27; Ni(l) 0.12 -0.09 -0.67; Ni(l) 1.99 -1.29 0.79; Ni(l) -1.80 -1.24 0.56; Ni(l) 0.07 2.13 0.55"}, "run_times": ["a search for a fragment's layers with the learned potential PET-MAD (135 atoms): 3,081 s on 16 vCPUs (AMD EPYC).", "anneals by molecular dynamics, and relaxations with a learned potential, and not DFT (126 atoms): 50 s on one shared H100.", "relaxations with a learned potential, and not DFT, 2 runs (126 to 142 atoms): 1 to 27 s each on one shared H100.", "rev-vdW-DF2 relaxation of a slab in our DFT code, 8 runs (126 to 142 atoms): 107 to 551 s each on 16 vCPUs (AMD EPYC).", "rev-vdW-DF2 single point on a slab in our DFT code, with a search for lower electronic states, 4 runs (126 to 142 atoms): 41 to 895 s each on 16 vCPUs (AMD EPYC, Intel Xeon).", "a search for a fragment's poses with the learned potential PET-MAD (142 atoms): 1,802 s on 16 vCPUs (AMD EPYC).", "r²SCAN+rVV10 single point on a slab in our DFT code, with a search for lower electronic states, 2 runs (126 to 142 atoms): 359 to 452 s each on 16 vCPUs (AMD EPYC, Intel Xeon).", "optB88-vdW single point on a slab in our DFT code, with a search for lower electronic states, 2 runs (126 to 142 atoms): 73 to 110 s each on 16 vCPUs (AMD EPYC, Intel Xeon).", "RPBE single point on a slab in our DFT code, with a search for lower electronic states, 2 runs (126 to 142 atoms): 60 to 297 s each on 16 vCPUs (AMD EPYC, Intel Xeon).", "r²SCAN+rVV10 single point on a slab in our DFT code, with a search for lower electronic states, 2 runs (126 to 142 atoms): 583 to 729 s each on 32 vCPUs (AMD EPYC, Intel Xeon).", "rev-vdW-DF2 force constants of an adsorbate by finite differences in our DFT code, 3 runs (142 atoms): 1,386 to 2,019 s each on 16 vCPUs (AMD EPYC, Intel Xeon)."]}